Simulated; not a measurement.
{"formula": "Ag3CuO2", "space_group": "R-3m", "property": "surface energy and band edges", "of": {"face": "(1 0 -1 1)", "termination": "half a plane of Ag, with O at 1.13 Å beneath it as cut"}, "method": {"name": "r²SCAN on a slab, with HSE06 for the band edges that are marked so", "program": "dft", "known_error": "In our tests on ten faces, ionisation energies were on average 0.4 eV off in HSE06 and 0.8 in r²SCAN, and up to 1.1 and 1.7 too low (MgO), and seven faces' affinities 0.3 and 0.4 eV off on average, and up to 0.9 and 1.2; the surface energy is untested."}, "notes": ["The cut leaves half of one plane on each side, and a face that ends in a whole plane can have very different values.", "The cut breaks 9.2 Ag–O (2.09 Å) bonds per nm², besides 9.2 Ag–Ag (3.10 Å) contacts, for the two new faces together.", "The slab is bare and stoichiometric. A learned potential (PET-OMat) chose its cut and starting positions, from which r²SCAN relaxed it, with its middle held. A reconstruction may have been missed.", "The remaining notes are on the crystal's structure and ground state.", "r²SCAN binds monovalent Cu in oxides too weakly against divalent Cu and the metal, by about 0.1 eV for each Cu atom in our test against measurement. So it makes Cu₂O unstable against CuO and Cu, though the real one is stable.", "r²SCAN puts Cu's and Ag's filled d levels too high, so such a compound's gap is typically 0.8 to 1.5 eV too narrow, and can close."], "caution": "Some of these results are doubtful; see the notes after them.", "values": {"surface_energy_J_per_m2": 0.69, "ionisation_energy_eV": 5.59, "electron_affinity_eV": 5.25, "ionisation_energy_hse06_eV": 6.22, "electron_affinity_hse06_eV": 4.95, "gap_at_face_eV": 0.33, "tensile_surface_stress_averaged_over_directions_N_per_m": 0.1, "outer_atoms_move_out_from_slab_middle_A": {"Ag": -1.33}}, "structure": {"cell": {"a": 6.984, "c": 7.057}, "sites": [["Ag", "9d", 0.5, 0, 0.5], ["Cu", "3b", 0, 0, 0.5], ["O", "6c", 0, 0, 0.2455]], "relaxed_in": "r²SCAN", "starting_structure": "a calculated one from the Open Quantum Materials Database", "slab": {"atoms": 60, "thickness_A": 23.0, "surface_cell": {"a": 6.2, "b": 6.98, "gamma": 90.0}}}, "ground_state": {"method": "r²SCAN", "program": "dft", "energy_above_hull_meV_per_atom": 84, "magnetic_order": "none"}, "notes_on_the_results": {"notes": ["Relaxing moves Ag atoms by up to 1.5 Å, so the values are of a face that has rearranged, and may no longer end as it was cut."]}, "run_times": {"this_property": ["The learned potential PET-OMat, first guess at the structure, which DFT may not use (6 atoms): 9 s on 4 vCPUs (AMD EPYC).", "The learned potential PET-OMat, screening and relaxations of candidate slabs, 3 runs (at most 128 atoms): from 53 s (1 face) to 11 min (12 faces) on 16 vCPUs, summing to 13 min.", "r²SCAN relaxation in a fixed cell, 6 runs (cell with vacuum): from 48 s (30 atoms, 16 k-points, 6 steps) to 2.5 min (42 atoms, 16 k-points, 10 steps) on 16 vCPUs (Intel Xeon), summing to 8.7 min.", "r²SCAN single point, 6 runs (cell with vacuum): from 27 s (36 atoms, 25 k-points) to 85 s (42 atoms, 25 k-points) on 16 vCPUs (Intel Xeon), summing to 5.8 min.", "r²SCAN single point, 6 runs: from 16 s (6 atoms, 300 k-points) to 59 s (30 atoms, 9 k-points, cell with vacuum) on 4 vCPUs (Intel Xeon), summing to 3.6 min.", "r²SCAN single point with band energies, 3 runs (cell with vacuum): from 85 s (60 atoms, 25 k-points, bands at 16 k-points) to 2.3 min (42 atoms, 25 k-points, bands at 20 k-points) on 16 vCPUs (Intel Xeon), summing to 5.3 min.", "r²SCAN single point with band energies, 2 runs (6 atoms, bands at 1 k-point): 8 s (175 k-points) and 8 s (6×6×6 k-mesh) on 4 vCPUs (Intel Xeon).", "HSE06 single point, 4 runs: from 8 s (6 atoms, 175 k-points) to 2.6 min (36 atoms, 9 k-points, cell with vacuum) on 16 vCPUs, summing to 7.0 min.", "Together these used 11 vCPU-hours.", "These runs were for 3 cuts of its faces together."]}}